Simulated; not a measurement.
{"formula": "AuIrF6", "space_group": "P-1", "property": "electric field gradients and quadrupole couplings", "method": {"name": "r²SCAN+rVV10", "program": "dft", "known_error": "These runs use the DFT code's usual PAW data, as the ground state did."}, "notes": ["The gradients are for atoms at rest. Vzz is the tensor's principal value of largest size. A coupling is the size of eQVzz/h, for the isotope's tabulated quadrupole moment Q (Stone, IAEA, INDC(NDS)-0833, 2021). A site's number counts its element's sites in the structure's order.", "Spin–orbit coupling is left out, which can move the gradients at and beside Au and Ir. In our tests it moved some heavy elements' by next to nothing, and Bi's in Bi₂Se₃ by over half.", "The gradients are those of the magnetic state, whose order, uneven filling of the orbitals or slight distortion can give a site a gradient or an asymmetry that the structure's symmetry forbids. Where it makes a site's atoms differ, the largest is given. An NQR line leaves out the hyperfine field of that order, which would split it.", "The gradient at Ir depends on how its open d shell is filled, which spin–orbit coupling, left out here, can change. In our tests on four salts of Fe with nearly degenerate d orbitals, the splittings were mostly 1.6 to 3 times too large.", "The remaining notes are on the crystal's structure and ground state.", "Without a U, the gap in r²SCAN+rVV10 of a compound with moments on an open d shell can be several times too narrow.", "The magnetic orders were compared without spin–orbit coupling, which is strong on Ir, and can change which is lowest.", "r²SCAN+rVV10 can choose the wrong magnetic order, or give one to a crystal that really has none."], "structure": {"cell": {"a": 4.876, "b": 5.008, "c": 5.435, "alpha": 71.52, "beta": 74.35, "gamma": 60.97}, "sites": [["Au", "1a", 0, 0, 0], ["Ir", "1h", 0.5, 0.5, 0.5], ["F", "2i", 0.1154, 0.7444, 0.6984], ["F", "2i", 0.2485, 0.5508, 0.2458], ["F", "2i", 0.4751, 0.129, 0.7172]], "relaxed_in": "r²SCAN+rVV10", "starting_structure": "a calculated one from the Alexandria database"}, "values": {"sites": {"Au": {"Vzz_1e21_V_per_m2": -18.4, "asymmetry": 0.38, "Vzz_axis": "at 80° to its shortest bond (to F)", "isotope": "197Au", "quadrupole_coupling_size_MHz": 244, "highest_NQR_line_MHz": 125}, "Ir": {"Vzz_1e21_V_per_m2": -27.9, "asymmetry": 0.77, "isotope": "191Ir", "quadrupole_coupling_size_MHz": 551, "highest_NQR_line_MHz": 302}, "F1": {"Vzz_1e21_V_per_m2": 17.9, "asymmetry": 0.22}, "F2": {"Vzz_1e21_V_per_m2": 17.2, "asymmetry": 0.7}, "F3": {"Vzz_1e21_V_per_m2": 16.3, "asymmetry": 0.51}}}, "ground_state": {"method": "r²SCAN+rVV10", "program": "dft", "energy_above_hull_meV_per_atom": 41, "magnetic_order": "ferromagnetic", "kind_of_order_is_decided_in_this_method": false}, "notes_on_the_results": {"notes": ["By Löwdin's projections in the DFT code, Au's d orbitals hold 9.34 electrons, and dxy + dx²−y² − (dxz + dyz)/2 − dz² is −0.47, with z along the axis of Vzz. These counts move charge from anions to cations, so they compare only between sites with like neighbours, and to about 0.03 electron. A positive imbalance makes Vzz more positive, but uneven p orbitals, which aren't counted, often outweigh it.", "The gradient at Au is less sure than the known error says. Those of linear gold(I) were 11 to 38% too small, and those of square-planar gold(III) up to 1.9 mm/s off, most of all where the measured one is near zero.", "The gradient at Ir is less sure than the known error says.", "The remaining notes are on the crystal's structure and ground state.", "The crystal's relaxation began in space group C2/m with 8 atoms in the primitive cell, and didn't keep that symmetry.", "We don't give the band gap with spin–orbit coupling, which is in doubt."]}, "run_times": {"this_property": ["r²SCAN+rVV10 single point with electric field gradients (32 atoms, 288 k-points, spin-polarised): 4.5 min on 16 vCPUs (Intel Xeon).", "r²SCAN+rVV10 single point (32 atoms, 288 k-points, spin-polarised): 4.0 min on 16 vCPUs (AMD EPYC).", "Together these used 2.2 vCPU-hours."]}}